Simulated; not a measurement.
{"formula": "Cs2Ag2PuTe4", "space_group": "C2/m", "property": "relaxed structure and formation energy", "method": {"name": "r²SCAN+rVV10", "program": "dft", "known_error": "On compounds of Pa to Cm in our tests, with or without rVV10, it missed over 50 measured formation enthalpies by 0.07 to 0.08 eV per atom and 147 volumes by 2.2% on average."}, "notes": ["A learned potential took the relaxation's first steps, and DFT finished it. No distortion of lower symmetry was looked for, except any that an order of spins or orbitals brings, so the crystal may be unstable against one.", "The values with spin–orbit coupling rest on a further run, with no atom moved and the spins started along c. All the others leave it out. With Pa to Cm we haven't tested the coupling's effect on the formation energy against measurement, and it can differ much between functionals and between programs.", "The hull is built from a list of measured and predicted phases of these elements, in the same method. Most of those were relaxed by a learned potential and then loosely by DFT, which in a few left the potential's cell as it was.", "In our tests the cohesive energies of 22 transition metals missed by 0.4 eV per atom on average, and a compound carries its elements' errors in proportion.", "In our tests the cohesive energies of Th to Cm missed by up to 1 eV per atom.", "The density takes Pu's mass number as 244.", "A label such as Te1 counts that element's sites, in the structure's order.", "The formation energy is relative to bcc Cs, fcc Ag, distorted δ-Pu (not its usual form, antiferromagnetic in r²SCAN+rVV10, unlike the real metal) and trigonal Te.", "Our list of phases has no other structure of this formula, so none was compared.", "A partly filled 5f shell has several states in r²SCAN, and a calculation can end in one that is up to 0.1 eV per atom above the lowest, with another gap and another ranking of the magnetic orders.", "The moments on plutonium are the spins alone, without the orbital moment, which opposes the spin and is usually as large or larger. The real moments on plutonium, and their order, may be quite different, or they may vanish. With five 5f electrons plutonium's real moment is about 1 μB at most, and with six it is zero, so a larger spin here doesn't mean a larger real moment.", "Plutonium has no stable isotope, so this crystal is radioactive.", "Its gap is called direct or indirect in the zone of the magnetic cell, which is twice as large as the crystal's primitive cell and folds its bands.", "Its band edges weren't searched for again with spin–orbit coupling, so its gap with that may be too wide. Its two gaps alone don't show whether spin–orbit coupling has inverted the bands.", "r²SCAN+rVV10 can choose the wrong magnetic order, or give one to a crystal that really has none."], "caution": "Some of these results are doubtful; see the notes after them.", "values": {"formation_energy_eV_per_atom": -0.971, "energy_above_hull_meV_per_atom": 0, "cohesive_energy_eV_per_atom": 3.37, "band_gap_eV": 0.19, "gap_is_direct": true, "least_direct_gap_eV": 0.19, "density_g_per_cm3": 6.51, "volume_Å3_per_atom": 35.04, "magnetic_order": "antiferromagnetic", "kind_of_order_is_decided_in_this_method": true, "net_moment_μB_per_formula_unit": 0.0, "formation_energy_with_spin_orbit_eV_per_atom": -0.97, "band_gap_with_spin_orbit_eV": 0.16, "dimensions_of_bonding": 3, "is_polar": false, "nearest_neighbours_Å": {"Ag–Te": 2.81, "Pu–Te": 3.07, "Cs–Te": 3.78}, "neighbours": {"Cs": "7 Te at 3.78 to 3.94 Å", "Ag": "4 Te (1 at 2.81, 2 at 2.84 and 1 at 2.87 Å) and 2 Ag at 3.11 Å [AgTe₄ tetrahedron, angles 105 to 114°]", "Pu": "6 Te (2 at 3.07 and 4 at 3.10 Å) [PuTe₆ octahedron, angles 86 to 94°]", "Te1": "3 Ag (2 at 2.84 and 1 at 2.87 Å), 1 Pu at 3.07 Å and 3 Cs (2 at 3.78 and 1 at 3.87 Å)", "Te2": "1 Ag at 2.81 Å, 2 Pu at 3.10 Å and 4 Cs (2 at 3.82 and 2 at 3.94 Å)"}, "shortest_distances_of_other_pairs_Å": {"Ag–Pu": 3.81}, "lowest_mixture_of_other_formulas": [{"formula": "CsAg3Te2", "space_group": "C2/m", "share_of_atoms": 0.444, "formation_energy_eV_per_atom": -0.478, "structure_is_from": "the Materials Project"}, {"formula": "CsPuTe2", "space_group": "P6_3/mmc", "share_of_atoms": 0.395, "formation_energy_eV_per_atom": -1.468, "structure_is_from": "Alexandria"}, {"formula": "Cs2Te3", "space_group": "Cmc2_1", "share_of_atoms": 0.123, "formation_energy_eV_per_atom": -0.924, "structure_is_from": "the Materials Project"}, {"formula": "PuTe2", "space_group": "P4/nmm", "share_of_atoms": 0.037, "formation_energy_eV_per_atom": -1.239, "structure_is_from": "the Materials Project"}], "energy_above_that_mixture_meV_per_atom": -19}, "structure": {"cell": {"a": 16.488, "b": 4.529, "c": 8.913, "beta": 108.64}, "sites": [["Cs", "4i", 0.1336, 0, 0.5675], ["Ag", "4i", 0.3171, 0, 0.0171], ["Pu", "2a", 0, 0, 0], ["Te", "4i", 0.1926, 0, 0.181], ["Te", "4i", 0.4854, 0, 0.228]], "relaxed_in": "r²SCAN+rVV10", "before_relaxation": {"source": "a calculated one from the Alexandria database", "space_group": "C2/m", "cell": {"a": 16.642, "b": 4.582, "c": 9.032, "beta": 108.04}, "sites": [["Cs", "4i", 0.1345, 0, 0.5705], ["Ag", "4i", 0.3194, 0, 0.0166], ["Pu", "2a", 0, 0, 0], ["Te", "4i", 0.1921, 0, 0.1784], ["Te", "4i", 0.4869, 0, 0.2247]]}}, "notes_on_the_results": {"notes": ["Through its 4 Te, Ag shares edges with 2 Ag and 2 Pu, and corners with 2 Ag (Ag–Te–Ag 106°) and 1 Pu. Through its 6 Te, Pu shares edges with 4 Ag and 2 Pu, and corners with 2 Ag. That count leaves out Cs.", "The relaxed crystal is itself among the listed phases, one from Alexandria.", "In r²SCAN+rVV10, a gap as narrow as this crystal's is often half the real one, or less."]}, "run_times": {"relaxation_and_ground_state": ["The learned potential PET-OMat, first guess at the structure, which DFT may not use (9 atoms): 7 s on 4 vCPUs (AMD EPYC).", "r²SCAN+rVV10 single point (9 atoms, 36 k-points, spin-polarised): 2.6 min on 4 vCPUs (Intel Xeon).", "r²SCAN+rVV10 single point, 9 runs (spin-polarised, light settings): from 48 s (9 atoms, 192 k-points) to 3.0 min (18 atoms, 96 k-points) on 16 vCPUs (Intel Xeon), summing to 13 min.", "r²SCAN+rVV10 relaxation, 4 runs (spin-polarised): from 3.0 min (9 atoms, 288 k-points, 3 steps) to 18 min (18 atoms, 144 k-points, 5 steps) on 16 vCPUs (Intel Xeon), summing to 28 min.", "r²SCAN+rVV10 single point with band energies, 4 runs (18 atoms, spin-polarised): from 1.7 min (3×3×3 k-mesh, bands at 12 k-points) to 9.6 min (144 k-points, bands at 154 k-points) on 16 vCPUs, summing to 21 min.", "r²SCAN+rVV10+SOC single point with band energies, with its SCF unconverged (18 atoms, 3×3×3 k-mesh, bands at 12 k-points): 23 min on 16 vCPUs (AMD EPYC).", "r²SCAN+rVV10+SOC single point with band energies (18 atoms, 3×3×3 k-mesh, bands at 12 k-points): 13 min on 16 vCPUs (AMD EPYC).", "Together these used 26 vCPU-hours."]}}